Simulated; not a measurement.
{"material": "amorphous La₀.₇Al₀.₃O₁.₅ on monolayer WS₂", "family": "amorphous insulators on monolayer channels", "design": {"channel": "WS2", "host": "La", "guest": "Al", "share": 0.3, "nitrogen": 0}, "what": "one periodic stack of amorphous La₀.₇Al₀.₃O₁.₅ and monolayer WS₂, with two interfaces", "formula": "Al13La31W12H8O70S24", "method": "A stack is periodic, with one perfect trigonal prismatic sheet of 12 formula units between the two faces of a film of the insulator. The film was melted and quenched alone by the learned potential PET-MAD, with every mass set to 25 u, and four hydrogens on each face, which extra anions balance (two H₂O in an oxide). Restraints kept it within 21 Å, the anions apart, and each hydrogen on an anion near its face. That potential, with D3's dispersion, laid the sheet on the film and set the stack's height. Then r²SCAN+rVV10 relaxed its atoms for up to about eight steps at Γ, and r²SCAN at one other k-point lined up the sheet and the film's middle by the potentials at their atoms. The insulator's edges are medians over 6 cells of the glass alone, which PET-MAD quenched and r²SCAN relaxed. They are from PBE0 with 1/ε∞ of exact exchange, in one snapshot of PET-MAD's zero-point and 300 K vibrations. The sheet is cut from the 2H crystal, as r²SCAN+rVV10 relaxes that. Its edges are the free sheet's in HSE06, each moved as spin–orbit coupling moves r²SCAN's. The code is our DFT code, but for the crystal, the spin–orbit shifts and the glass's ε∞, which are VASP's.", "check_against_measurements": {"summary": "This method failed its check, against 20 barriers for holes by photoemission on MoS₂ and WS₂ of one or more layers. A change of insulator was 1.31 eV off (root mean square), where 0.5 was allowed and predicting no change gives 1.28. The values were 1.0 eV off, and the worst, one each of TiO₂ and ZnO, 2.5 eV. Three changes of channel on silica were 0.95 eV off, against 0.57. Six conduction edges by internal photoemission were from 0.4 eV too low to 1.4 eV too high. These figures are from before hydrogen was tethered to the anions in the melt. The channel's gap, which the barrier for electrons subtracts, is unchecked, as are the density, the permittivity and the bonds.", "properties": {}}, "caveats": ["The barriers rest on the dipoles of the film's faces, which the potential and the assumed amount of hydrogen set, and the standard errors leave that out. The potential feels no long-range field, and nothing keeps a film unpolarised. So a stack's barriers are for the film's middle, between faces whose own can differ by 2 eV. An insulator that is grown on a sheet may meet it quite differently, and its screening of the sheet's gap isn't included.", "A stack has a gap if r²SCAN gives it over 0.3 eV at its one k-point. The others are averaged in, and the mean is unsound if they are the majority.", "By our own rule, a cell is partly crystallised if its cations' strongest Bragg peak is over half a perfect crystal's. Glassy ones have 0.15 to 0.4 of it, and some lie between.", "The hybrid's gaps of these glasses can miss those of real films by about 2 eV either way. Silica's is 9.9 eV against a measured 8.9 (Afanas'ev and Stesmans, 2000).", "The quick quench leaves defects in some films, such as molecules of water, or silicon with under four anions."], "this_stack": {"electron_barrier_ev": 3.773, "hole_barrier_ev": -0.352, "r2scan_gap_at_one_k_point_ev": 0.99}, "mean_of_all_stacks": {"electron_barrier_ev": 3.271, "hole_barrier_ev": 0.147, "percent_with_a_gap": 100.0}, "partly_crystallised": false, "strongest_bragg_peak_of_the_cations": 0.269, "closest_pair_across_without_hydrogen": {"atoms": "S–O", "angstrom": 2.63}, "hydrogens_on_no_anion": 0, "oxygens_with_two_or_more_hydrogens": 0, "quench_ps": 14.7, "structure_from_learned_potential": {"lattice_angstrom": [[10.97, 0.0, 0.0], [-5.485, 9.5, 0.0], [0.0, 0.0, 25.175]], "sites_fractional": [["W", 0.1493, 0.6406, 0.0582], ["S", 0.8175, 0.3075, 0.9954], ["S", 0.8155, 0.3078, 0.1203], ["W", 0.3148, 0.9727, 0.0579], ["S", 0.9822, 0.6406, 0.9959], ["S", 0.9818, 0.6391, 0.1195], ["W", 0.1511, 0.1395, 0.0582], ["S", 0.817, 0.8074, 0.9958], ["S", 0.8151, 0.8067, 0.1201], ["W", 0.3161, 0.4739, 0.0579], ["S", 0.9851, 0.143, 0.9981], ["S", 0.9838, 0.1405, 0.1204], ["W", 0.4841, 0.8068, 0.0584], ["S", 0.1476, 0.4731, 0.9971], ["S", 0.1502, 0.4754, 0.1201], ["W", 0.4827, 0.3074, 0.0565], ["S", 0.1492, 0.9729, 0.9955], ["S", 0.1497, 0.9733, 0.1207], ["W", 0.6486, 0.6396, 0.0576], ["S", 0.3146, 0.3072, 0.9949], ["S", 0.317, 0.3072, 0.1195], ["W", 0.8161, 0.9734, 0.0583], ["S", 0.4821, 0.6403, 0.9956], ["S", 0.4823, 0.6394, 0.1199], ["W", 0.6515, 0.1413, 0.0575], ["S", 0.3172, 0.806, 0.9966], ["S", 0.3171, 0.8071, 0.1202], ["W", 0.8148, 0.4724, 0.0576], ["S", 0.4828, 0.1388, 0.9951], ["S", 0.483, 0.1402, 0.1181], ["W", 0.9835, 0.808, 0.0582], ["S", 0.6496, 0.4738, 0.995], ["S", 0.6481, 0.4728, 0.1191], ["W", 0.9823, 0.3083, 0.0591], ["S", 0.6498, 0.974, 0.9958], ["S", 0.6506, 0.9753, 0.1197], ["Al", 0.0261, 0.336, 0.5727], ["Al", 0.7201, 0.3316, 0.3693], ["O", 0.4254, 0.3941, 0.2464], ["La", 0.4076, 0.9314, 0.8787], ["O", 0.2823, 0.1197, 0.279], ["O", 0.1928, 0.4811, 0.2419], ["O", 0.7451, 0.5719, 0.8226], ["O", 0.0039, 0.6867, 0.7788], ["O", 0.6959, 0.1368, 0.6736], ["O", 0.7518, 0.5953, 0.7134], ["O", 0.8646, 0.2732, 0.5399], ["Al", 0.5854, 0.9476, 0.6601], ["O", 0.532, 0.9975, 0.5114], ["O", 0.929, 0.8453, 0.5471], ["La", 0.3739, 0.343, 0.511], ["O", 0.4128, 0.648, 0.8033], ["O", 0.5259, 0.3254, 0.7366], ["La", 0.3278, 0.5835, 0.6401], ["O", 0.9615, 0.1232, 0.434], ["O", 0.2004, 0.0345, 0.3956], ["Al", 0.8759, 0.2499, 0.7793], ["La", 0.6718, 0.7072, 0.5474], ["O", 0.8353, 0.3837, 0.7645], ["La", 0.9503, 0.2282, 0.359], ["O", 0.2892, 0.2852, 0.8161], ["O", 0.1293, 0.0225, 0.859], ["Al", 0.557, 0.0517, 0.3213], ["O", 0.0248, 0.9708, 0.6934], ["O", 0.2061, 0.3296, 0.3338], ["O", 0.1622, 0.339, 0.5331], ["O", 0.7534, 0.4252, 0.2307], ["La", 0.5449, 0.137, 0.7518], ["O", 0.7116, 0.0504, 0.3391], ["La", 0.6561, 0.6606, 0.4012], ["O", 0.3569, 0.6399, 0.3503], ["La", 0.1916, 0.5655, 0.4912], ["Al", 0.8594, 0.1431, 0.6669], ["O", 0.6523, 0.7308, 0.3112], ["La", 0.1658, 0.2516, 0.2462], ["La", 0.0657, 0.0391, 0.5982], ["O", 0.7425, 0.8453, 0.4662], ["O", 0.5612, 0.8239, 0.7124], ["O", 0.988, 0.0468, 0.295], ["O", 0.4638, 0.2313, 0.4495], ["La", 0.9391, 0.7857, 0.8513], ["O", 0.9214, 0.7795, 0.389], ["La", 0.7084, 0.3862, 0.5013], ["La", 0.1136, 0.237, 0.8808], ["O", 0.4783, 0.5273, 0.5982], ["O", 0.7246, 0.1, 0.8056], ["O", 0.8631, 0.0373, 0.8903], ["O", 0.2732, 0.0652, 0.7569], ["O", 0.7136, 0.477, 0.3939], ["La", 0.7974, 0.8318, 0.7132], ["La", 0.0942, 0.9113, 0.3128], ["La", 0.1967, 0.2158, 0.7153], ["O", 0.5745, 0.8499, 0.8665], ["Al", 0.8248, 0.5407, 0.766], ["O", 0.9618, 0.5723, 0.49], ["La", 0.9762, 0.5988, 0.3983], ["O", 0.3704, 0.4587, 0.706], ["La", 0.3735, 0.2517, 0.3676], ["O", 0.8106, 0.8726, 0.8045], ["O", 0.5258, 0.2771, 0.5657], ["La", 0.0076, 0.5194, 0.255], ["O", 0.9838, 0.7345, 0.2414], ["Al", 0.2855, 0.1216, 0.8224], ["O", 0.2941, 0.1856, 0.6387], ["La", 0.1504, 0.5666, 0.8099], ["O", 0.5486, 0.0495, 0.2518], ["O", 0.3836, 0.882, 0.7913], ["La", 0.5108, 0.2387, 0.2365], ["O", 0.2684, 0.8071, 0.5353], ["Al", 0.7402, 0.9648, 0.8366], ["O", 0.2234, 0.7435, 0.425], ["O", 0.0126, 0.2318, 0.6282], ["La", 0.3788, 0.0449, 0.5934], ["O", 0.2506, 0.6636, 0.7214], ["O", 0.6149, 0.5351, 0.4892], ["O", 0.4118, 0.9355, 0.3587], ["La", 0.183, 0.8563, 0.7129], ["O", 0.2335, 0.4891, 0.8861], ["La", 0.7644, 0.0898, 0.48], ["O", 0.1501, 0.8756, 0.6243], ["La", 0.0042, 0.6752, 0.5741], ["O", 0.9157, 0.2267, 0.2461], ["O", 0.4381, 0.1295, 0.8472], ["O", 0.1542, 0.737, 0.8786], ["O", 0.1095, 0.4497, 0.4078], ["Al", 0.2639, 0.4711, 0.3792], ["Al", 0.4391, 0.8279, 0.5393], ["Al", 0.4162, 0.7638, 0.754], ["O", 0.7606, 0.2568, 0.4241], ["O", 0.4286, 0.9743, 0.6794], ["La", 0.3419, 0.9855, 0.4561], ["O", 0.4949, 0.8366, 0.6053], ["O", 0.8827, 0.4055, 0.3333], ["O", 0.7641, 0.5522, 0.5861], ["La", 0.5698, 0.4149, 0.6453], ["O", 0.1382, 0.7033, 0.3212], ["O", 0.43, 0.6779, 0.5135], ["O", 0.7735, 0.9648, 0.6434], ["La", 0.9976, 0.9471, 0.4567], ["La", 0.7531, 0.9445, 0.2684], ["Al", 0.2917, 0.7555, 0.3604], ["O", 0.3808, 0.4456, 0.4186], ["O", 0.018, 0.326, 0.8241], ["O", 0.2244, 0.07, 0.523], ["La", 0.5062, 0.4899, 0.7861], ["O", 0.1102, 0.5185, 0.5906], ["O", 0.5705, 0.2214, 0.3319], ["La", 0.4335, 0.6042, 0.2629], ["O", 0.5326, 0.8175, 0.2199], ["O", 0.94, 0.183, 0.7299], ["H", 0.8405, 0.2253, 0.2258], ["H", 0.5153, 0.8981, 0.2246], ["H", 0.7549, 0.5138, 0.2331], ["H", 0.9424, 0.7445, 0.2093], ["H", 0.514, 0.7624, 0.8441], ["H", 0.1344, 0.6937, 0.9133], ["H", 0.8205, 0.0347, 0.924], ["H", 0.324, 0.549, 0.9017]]}, "structure_after_r2scan": {"lattice_angstrom": [[10.97, 0.0, 0.0], [-5.485, 9.5, 0.0], [0.0, 0.0, 25.175]], "sites_fractional": [["W", 0.1021, 0.5997, 0.0599], ["S", 0.7714, 0.2681, 0.9967], ["S", 0.7669, 0.2676, 0.1223], ["W", 0.2678, 0.9329, 0.0601], ["S", 0.9361, 0.6017, 0.9973], ["S", 0.9346, 0.5988, 0.1218], ["W", 0.1036, 0.0997, 0.0609], ["S", 0.7694, 0.768, 0.9979], ["S", 0.7682, 0.7671, 0.1228], ["W", 0.2683, 0.4352, 0.0603], ["S", 0.9386, 0.1021, 0.0003], ["S", 0.9359, 0.1003, 0.1237], ["W", 0.437, 0.7679, 0.0601], ["S", 0.1, 0.432, 0.9981], ["S", 0.1014, 0.4343, 0.1231], ["W", 0.4372, 0.2693, 0.059], ["S", 0.1019, 0.9334, 0.9977], ["S", 0.1029, 0.9331, 0.1233], ["W", 0.6016, 0.6002, 0.06], ["S", 0.2684, 0.2681, 0.9979], ["S", 0.2713, 0.2685, 0.1219], ["W", 0.7685, 0.934, 0.0605], ["S", 0.4351, 0.6003, 0.9975], ["S", 0.4355, 0.6013, 0.1228], ["W", 0.6037, 0.1018, 0.0584], ["S", 0.2698, 0.7668, 0.9982], ["S", 0.2694, 0.7667, 0.1227], ["W", 0.7687, 0.4337, 0.059], ["S", 0.4344, 0.1001, 0.9971], ["S", 0.4364, 0.101, 0.1209], ["W", 0.9363, 0.7678, 0.0604], ["S", 0.6028, 0.4354, 0.9966], ["S", 0.6035, 0.4341, 0.1217], ["W", 0.9353, 0.2681, 0.0611], ["S", 0.6035, 0.9342, 0.9969], ["S", 0.6026, 0.9377, 0.1211], ["Al", 0.0324, 0.3396, 0.5682], ["Al", 0.7416, 0.3516, 0.3665], ["O", 0.4444, 0.4021, 0.2315], ["La", 0.3918, 0.9177, 0.8775], ["O", 0.3111, 0.1373, 0.2774], ["O", 0.2204, 0.5015, 0.2328], ["O", 0.7567, 0.5807, 0.8249], ["O", 0.0081, 0.7049, 0.7766], ["O", 0.6962, 0.1406, 0.6699], ["O", 0.7533, 0.6105, 0.7162], ["O", 0.8739, 0.2751, 0.5333], ["Al", 0.5868, 0.948, 0.6625], ["O", 0.5458, 0.0079, 0.5142], ["O", 0.948, 0.8604, 0.5454], ["La", 0.3944, 0.3587, 0.5138], ["O", 0.4133, 0.6534, 0.8088], ["O", 0.5555, 0.3412, 0.7414], ["La", 0.3311, 0.5833, 0.6379], ["O", 0.979, 0.1408, 0.4326], ["O", 0.2225, 0.0541, 0.3952], ["Al", 0.8889, 0.26, 0.772], ["La", 0.6915, 0.7219, 0.5494], ["O", 0.8737, 0.4143, 0.7642], ["La", 0.9778, 0.2555, 0.359], ["O", 0.3104, 0.3034, 0.8224], ["O", 0.1415, 0.0412, 0.8647], ["Al", 0.5812, 0.0641, 0.3227], ["O", 0.0382, 0.9808, 0.6931], ["O", 0.2437, 0.3598, 0.329], ["O", 0.1803, 0.3538, 0.5331], ["O", 0.7743, 0.4374, 0.2239], ["La", 0.5457, 0.1386, 0.7538], ["O", 0.7323, 0.0611, 0.3455], ["La", 0.6682, 0.6706, 0.4043], ["O", 0.3859, 0.6613, 0.3489], ["La", 0.2062, 0.5754, 0.4908], ["Al", 0.8582, 0.1445, 0.6605], ["O", 0.6683, 0.7321, 0.3103], ["La", 0.1862, 0.2625, 0.2454], ["La", 0.0874, 0.0532, 0.5971], ["O", 0.7592, 0.8623, 0.4656], ["O", 0.5677, 0.8336, 0.7177], ["O", 0.0141, 0.0583, 0.2915], ["O", 0.4884, 0.2434, 0.4501], ["La", 0.9473, 0.7988, 0.8501], ["O", 0.9453, 0.7991, 0.3873], ["La", 0.7262, 0.393, 0.502], ["La", 0.1237, 0.2572, 0.8784], ["O", 0.4877, 0.5334, 0.5968], ["O", 0.7364, 0.1177, 0.8003], ["O", 0.8653, 0.0711, 0.889], ["O", 0.2814, 0.0793, 0.7619], ["O", 0.7227, 0.4907, 0.3888], ["La", 0.8098, 0.8489, 0.7139], ["La", 0.1233, 0.9259, 0.3136], ["La", 0.2036, 0.2242, 0.7176], ["O", 0.5827, 0.8697, 0.8647], ["Al", 0.8298, 0.5522, 0.7656], ["O", 0.9775, 0.5838, 0.4886], ["La", 0.9928, 0.6152, 0.3978], ["O", 0.3827, 0.4664, 0.7065], ["La", 0.4031, 0.2695, 0.3702], ["O", 0.821, 0.8912, 0.8065], ["O", 0.5439, 0.29, 0.5674], ["La", 0.0314, 0.5349, 0.2536], ["O", 0.0027, 0.7498, 0.239], ["Al", 0.2985, 0.136, 0.8277], ["O", 0.3109, 0.1951, 0.6428], ["La", 0.1331, 0.5712, 0.8038], ["O", 0.584, 0.0556, 0.2529], ["O", 0.3715, 0.8769, 0.7913], ["La", 0.5317, 0.2439, 0.2364], ["O", 0.2803, 0.8142, 0.5343], ["Al", 0.7479, 0.9851, 0.8346], ["O", 0.2406, 0.7577, 0.4233], ["O", 0.0116, 0.2296, 0.6221], ["La", 0.4017, 0.0577, 0.5955], ["O", 0.2536, 0.6626, 0.7217], ["O", 0.6376, 0.5508, 0.4899], ["O", 0.4306, 0.9516, 0.3577], ["La", 0.1911, 0.8717, 0.7124], ["O", 0.2242, 0.5089, 0.8922], ["La", 0.7663, 0.0915, 0.4708], ["O", 0.1675, 0.8885, 0.6232], ["La", 0.0204, 0.6888, 0.5734], ["O", 0.9456, 0.2598, 0.2485], ["O", 0.4431, 0.1269, 0.8524], ["O", 0.1361, 0.7301, 0.8804], ["O", 0.1362, 0.4691, 0.4043], ["Al", 0.2933, 0.4929, 0.3777], ["Al", 0.4508, 0.8364, 0.5404], ["Al", 0.4161, 0.762, 0.7563], ["O", 0.7879, 0.2836, 0.4208], ["O", 0.4331, 0.9771, 0.6826], ["La", 0.3541, 0.9959, 0.4587], ["O", 0.4916, 0.8374, 0.608], ["O", 0.9023, 0.4252, 0.3304], ["O", 0.7804, 0.5721, 0.5895], ["La", 0.5832, 0.4274, 0.6466], ["O", 0.1628, 0.7174, 0.3187], ["O", 0.446, 0.69, 0.5127], ["O", 0.7677, 0.9614, 0.6424], ["La", 0.0146, 0.9644, 0.4561], ["La", 0.7758, 0.9487, 0.2762], ["Al", 0.3131, 0.7706, 0.3597], ["O", 0.4048, 0.463, 0.4182], ["O", 0.0391, 0.3288, 0.8131], ["O", 0.2455, 0.0866, 0.5233], ["La", 0.5204, 0.5071, 0.7852], ["O", 0.1132, 0.5209, 0.5884], ["O", 0.5943, 0.2344, 0.3294], ["La", 0.4549, 0.6076, 0.2616], ["O", 0.5766, 0.8218, 0.2151], ["O", 0.942, 0.1839, 0.7229], ["H", 0.8461, 0.2299, 0.2441], ["H", 0.5531, 0.8973, 0.2216], ["H", 0.7775, 0.526, 0.2305], ["H", 0.9302, 0.7495, 0.2172], ["H", 0.524, 0.7778, 0.8444], ["H", 0.1288, 0.6685, 0.9091], ["H", 0.8174, 0.0836, 0.9187], ["H", 0.3192, 0.5621, 0.8778]]}, "definitions": "The barrier for holes is the channel's valence edge less the insulator's, and that for electrons is the insulator's conduction edge less the channel's. By our own rule, the glass's valence edge passes over one filled level for every 20 anions, which in oxides usually puts it 0.2 to 0.7 eV under the highest, and with nitrogen can put it further. Its conduction edge passes over up to as many empty levels that are spread over fewer than ten atoms.", "run_times": ["r²SCAN and HSE06 on the channel in our DFT code, 2 runs (3 to 12 atoms): 22 to 28 s each on 16 vCPUs (AMD EPYC, Intel Xeon).", "melt, quench and vibrations of the glass with PET-MAD, 6 runs (100 atoms): 1,392 to 1,941 s each on 4 vCPUs (AMD EPYC).", "r²SCAN relaxation of the glass in our DFT code, 6 runs (100 atoms): 110 to 1,092 s each on 16 vCPUs (AMD EPYC, Intel Xeon).", "levels of the glass in our DFT code, once with HSE06 and twice with dielectric-dependent PBE0, 6 runs (100 atoms): 223 to 820 s each on 16 vCPUs (AMD EPYC, Intel Xeon).", "melt and quench of the film with PET-MAD, 16 runs (122 atoms): 1,803 to 2,709 s each on 4 vCPUs (AMD EPYC).", "relaxation of the sheet on the film with PET-MAD and D3, 16 runs (158 atoms): 371 to 807 s each on 4 vCPUs (AMD EPYC).", "r²SCAN+rVV10 relaxation of the stack in our DFT code, 16 runs (158 atoms): 86 to 162 s each on 16 vCPUs (AMD EPYC)."]}